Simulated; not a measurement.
{"formula": "SrCuScTe3", "space_group": "P2_1/m", "property": "electric field gradients and quadrupole couplings", "method": {"name": "r²SCAN+rVV10", "program": "dft", "known_error": "In our tests on 74 crystals, 83 quadrupole couplings of various elements lay typically 10% from the measured ones, and within 25% four times in five, though small ones can be far off."}, "notes": ["The gradients are for atoms at rest. Vzz is the tensor's principal value of largest size. A coupling is the size of eQVzz/h, for the isotope's tabulated quadrupole moment Q (Stone, IAEA, INDC(NDS)-0833, 2021). A site's number counts its element's sites in the structure's order.", "Spin–orbit coupling is left out, which can move the gradients at and beside Te. In our tests it moved some heavy elements' by next to nothing, and Bi's in Bi₂Se₃ by over half.", "The remaining notes are on the crystal's structure and ground state.", "r²SCAN+rVV10 puts Cu's and Ag's filled d levels too high, so such a compound's gap is typically 0.6 to 1.1 eV too narrow, and can close."], "caution": "Some of these results are doubtful; see the notes after them.", "values": {"sites": {"Sr": {"Vzz_1e21_V_per_m2": 1.66, "asymmetry": 0.98, "isotope": "87Sr", "quadrupole_coupling_size_MHz": 12.3, "highest_NQR_line_MHz": 1.88}, "Cu": {"Vzz_1e21_V_per_m2": 1.27, "asymmetry": 0.31, "Vzz_axis": "towards a neighbouring Te", "isotope": "63Cu", "quadrupole_coupling_size_MHz": 6.76, "highest_NQR_line_MHz": 3.43}, "Sc": {"Vzz_1e21_V_per_m2": -0.94, "asymmetry": 0.13, "isotope": "45Sc", "quadrupole_coupling_size_MHz": 4.99, "highest_NQR_line_MHz": 1.07}, "Te1": {"Vzz_1e21_V_per_m2": 7.34, "asymmetry": 0.38}, "Te2": {"Vzz_1e21_V_per_m2": -2.97, "asymmetry": 0.23}, "Te3": {"Vzz_1e21_V_per_m2": -13.7, "asymmetry": 0.98}}}, "structure": {"cell": {"a": 8.758, "b": 4.228, "c": 9.544, "beta": 104.71}, "sites": [["Sr", "2e", 0.1927, 0.25, 0.2511], ["Cu", "2e", 0.0728, 0.25, 0.5781], ["Sc", "2e", 0.6751, 0.25, 0.1606], ["Te", "2e", 0.1039, 0.25, 0.8647], ["Te", "2e", 0.5575, 0.25, 0.8408], ["Te", "2e", 0.7626, 0.25, 0.472]], "relaxed_in": "r²SCAN+rVV10", "starting_structure": "a calculated one from the Alexandria database"}, "ground_state": {"method": "r²SCAN+rVV10", "program": "dft", "energy_above_hull_meV_per_atom": 0, "magnetic_order": "none"}, "notes_on_the_results": {"notes": ["By Löwdin's projections, Cu's d orbitals hold 9.83 electrons, and dxy + dx²−y² − (dxz + dyz)/2 − dz² is 0.00, with z along the axis of Vzz. These counts move charge from anions to cations, so they compare only between sites with like neighbours, and to about 0.03 electron. A positive imbalance makes Vzz more positive, but uneven p orbitals, which aren't counted, often outweigh it.", "Where the asymmetry is near 1, Vzz's sign and axis say little."]}, "run_times": {"this_property": ["r²SCAN+rVV10 single point with electric field gradients (12 atoms, 120 k-points): 16 s on 16 vCPUs (AMD EPYC).", "r²SCAN+rVV10 single point (12 atoms, 120 k-points): 16 s on 16 vCPUs (AMD EPYC).", "Together these used 8.5 vCPU-minutes."]}}